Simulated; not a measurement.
{"series": "The ions of ZrFₙ(OH)2, in the gas", "what_changes": "the number of F ligands, n", "about": "These values are gathered from the members' own records, and the series may have further members that aren't given here. A pair of members is compared in the methods that have both. The methods disagree on it if two put it in opposite orders, each by more than any stated margin, and it's otherwise too close to tell if one is within that margin. Signs are counted likewise. A percentage is null where the mean size is within the margin. Agreement between methods doesn't show that they're right.", "quantities": [{"quantity": "the vertical ionisation energy, in eV", "methods_and_checks": ["Single points in PySCF, in a triple-zeta basis with diffuse functions (quadruple zeta for CCSD(T)), on ωB97X-D3(BJ) structures, with a shared spin–orbit shift and, unless the value is vertical, zero-point energy. A member may never have been made. The check that follows covers only the members that are marked as within it. On 24 measured vertical ionisation energies of transition metals' compounds (d⁰ and d¹⁰ halides and oxides, metallocenes and two carbonyls), ωB97M-V is off by a mean of 0.22 eV (2.3%), which passes the limit of 5% that was set beforehand, as do its trends."], "members": [{"member": "Zr(OH)2", "note": "The methods disagree on the spin of Zr(OH)2: the singlet is lower in ωB97M-V, by up to 0.05 eV. The relaxed Zr(OH)2 is taken as the triplet in every method. The lowest state of Zr(OH)2⁺ at the neutral's structure differs from the neutral's by more than one electron's orbital, so a spectrum's first strong band may be another's.", "ωB97M-V": 6.29, "PBE0-D3(BJ)": 6.47, "r²SCAN-D4": 6.51, "B2GP-PLYP-D3(BJ)": 6.42, "CCSD(T)": 6.5}, {"member": "ZrF(OH)2", "ωB97M-V": 7.01, "PBE0-D3(BJ)": 7.08, "r²SCAN-D4": 7.04, "B2GP-PLYP-D3(BJ)": 7.03, "CCSD(T)": 7.06}, {"member": "ZrF2(OH)2", "ωB97M-V": 12.2, "PBE0-D3(BJ)": 11.79, "r²SCAN-D4": 11.46, "B2GP-PLYP-D3(BJ)": 12.19, "CCSD(T)": 12.31}], "agreement": {"margin": 0.05, "all methods": {"on_each_member's_sign": {"agree": 3, "disagree": 0}, "on_each_pair's_order": {"agree": 3, "disagree": 0}}, "PBE0-D3(BJ) against ωB97M-V": {"on_each_member's_sign": {"agree": 3, "disagree": 0}, "on_each_pair's_order": {"agree": 3, "disagree": 0}, "mean_difference": -0.0533, "mean_absolute_difference_as_percent_of_the_mean_size": 2.6, "mean_absolute_difference_in_changes_between_members_as_percent_of_their_mean_size": 10.0}, "r²SCAN-D4 against ωB97M-V": {"on_each_member's_sign": {"agree": 3, "disagree": 0}, "on_each_pair's_order": {"agree": 3, "disagree": 0}, "mean_difference": -0.163, "mean_absolute_difference_as_percent_of_the_mean_size": 3.9, "mean_absolute_difference_in_changes_between_members_as_percent_of_their_mean_size": 16.2}, "B2GP-PLYP-D3(BJ) against ωB97M-V": {"on_each_member's_sign": {"agree": 3, "disagree": 0}, "on_each_pair's_order": {"agree": 3, "disagree": 0}, "mean_difference": 0.0467, "mean_absolute_difference_as_percent_of_the_mean_size": 0.6, "mean_absolute_difference_in_changes_between_members_as_percent_of_their_mean_size": 2.4}, "CCSD(T) against ωB97M-V": {"on_each_member's_sign": {"agree": 3, "disagree": 0}, "on_each_pair's_order": {"agree": 3, "disagree": 0}, "mean_difference": 0.123, "mean_absolute_difference_as_percent_of_the_mean_size": 1.5, "mean_absolute_difference_in_changes_between_members_as_percent_of_their_mean_size": 2.7}}}, {"quantity": "the adiabatic ionisation energy, in eV", "methods_and_checks": ["Single points in PySCF, in a triple-zeta basis with diffuse functions (quadruple zeta for CCSD(T)), on ωB97X-D3(BJ) structures, with a shared spin–orbit shift and, unless the value is vertical, zero-point energy. A member may never have been made. Each ion has the lowest form that any start reached. Other isomers weren't searched for, and may lie lower. The check that follows covers only the members that are marked as within it. On 23 measured adiabatic ionisation energies of transition metals' compounds (small oxides, carbonyls, Cp compounds and three monofluorides), ωB97M-V is off by a mean of 0.22 eV (2.9%), which passes the limit of 5% that was set beforehand, as do its trends."], "members": [{"member": "Zr(OH)2", "note": "The methods disagree on the spin of Zr(OH)2: the singlet is lower in ωB97M-V, by up to 0.05 eV. The relaxed Zr(OH)2 is taken as the triplet in every method.", "ωB97M-V": 6.05, "PBE0-D3(BJ)": 6.12, "r²SCAN-D4": 6.11, "B2GP-PLYP-D3(BJ)": 6.12, "CCSD(T)": 6.15}, {"member": "ZrF(OH)2", "ωB97M-V": 6.79, "PBE0-D3(BJ)": 6.8, "r²SCAN-D4": 6.79, "B2GP-PLYP-D3(BJ)": 6.83, "CCSD(T)": 6.86}, {"member": "ZrF2(OH)2", "ωB97M-V": 11.27, "PBE0-D3(BJ)": 11.14, "r²SCAN-D4": 11.05, "B2GP-PLYP-D3(BJ)": 11.31, "CCSD(T)": 11.36}], "agreement": {"margin": 0.05, "all methods": {"on_each_member's_sign": {"agree": 3, "disagree": 0}, "on_each_pair's_order": {"agree": 3, "disagree": 0}}, "PBE0-D3(BJ) against ωB97M-V": {"on_each_member's_sign": {"agree": 3, "disagree": 0}, "on_each_pair's_order": {"agree": 3, "disagree": 0}, "mean_difference": -0.0167, "mean_absolute_difference_as_percent_of_the_mean_size": 0.9, "mean_absolute_difference_in_changes_between_members_as_percent_of_their_mean_size": 3.8}, "r²SCAN-D4 against ωB97M-V": {"on_each_member's_sign": {"agree": 3, "disagree": 0}, "on_each_pair's_order": {"agree": 3, "disagree": 0}, "mean_difference": -0.0533, "mean_absolute_difference_as_percent_of_the_mean_size": 1.2, "mean_absolute_difference_in_changes_between_members_as_percent_of_their_mean_size": 5.4}, "B2GP-PLYP-D3(BJ) against ωB97M-V": {"on_each_member's_sign": {"agree": 3, "disagree": 0}, "on_each_pair's_order": {"agree": 3, "disagree": 0}, "mean_difference": 0.05, "mean_absolute_difference_as_percent_of_the_mean_size": 0.6, "mean_absolute_difference_in_changes_between_members_as_percent_of_their_mean_size": 0.6}, "CCSD(T) against ωB97M-V": {"on_each_member's_sign": {"agree": 3, "disagree": 0}, "on_each_pair's_order": {"agree": 3, "disagree": 0}, "mean_difference": 0.0867, "mean_absolute_difference_as_percent_of_the_mean_size": 1.1, "mean_absolute_difference_in_changes_between_members_as_percent_of_their_mean_size": 0.6}}}, {"quantity": "the adiabatic electron affinity, in eV", "methods_and_checks": ["Single points in PySCF, in a triple-zeta basis with diffuse functions (quadruple zeta for CCSD(T)), on ωB97X-D3(BJ) structures, with a shared spin–orbit shift and, unless the value is vertical, zero-point energy. A member may never have been made. Each ion has the lowest form that any start reached. Other isomers weren't searched for, and may lie lower. The check that follows covers only the members that are marked as within it. On 36 measured adiabatic electron affinities of transition metals' compounds (mostly oxides and carbonyls, with only two halides), ωB97M-V is off by a mean of 0.20 eV (9.8%), which passes the limit of 12% that was set beforehand, as do its trends."], "members": [{"member": "Zr(OH)2", "note": "The methods disagree on the spin of Zr(OH)2: the singlet is lower in ωB97M-V, by up to 0.05 eV. The relaxed Zr(OH)2 is taken as the triplet in every method.", "ωB97M-V": 0.65, "PBE0-D3(BJ)": 0.45, "r²SCAN-D4": 0.41, "B2GP-PLYP-D3(BJ)": 0.59, "CCSD(T)": 0.73}, {"member": "ZrF(OH)2", "ωB97M-V": 0.46, "PBE0-D3(BJ)": 0.41, "r²SCAN-D4": 0.37, "B2GP-PLYP-D3(BJ)": 0.5, "CCSD(T)": 0.6}, {"member": "ZrF2(OH)2", "note": "In ωB97M-V the anion lies above the neutral and a free electron, so it's at best metastable.", "ωB97M-V": -0.13, "PBE0-D3(BJ)": -0.08, "r²SCAN-D4": -0.02, "B2GP-PLYP-D3(BJ)": -0.13, "CCSD(T)": -0.11}], "agreement": {"margin": 0.05, "all methods": {"on_each_member's_sign": {"agree": 2, "disagree": 0, "too_close_to_tell": 1}, "on_each_pair's_order": {"agree": 2, "disagree": 0, "too_close_to_tell": 1}}, "PBE0-D3(BJ) against ωB97M-V": {"on_each_member's_sign": {"agree": 3, "disagree": 0}, "on_each_pair's_order": {"agree": 2, "disagree": 0, "too_close_to_tell": 1}, "mean_difference": -0.0667, "mean_absolute_difference_as_percent_of_the_mean_size": 24.2, "mean_absolute_difference_in_changes_between_members_as_percent_of_their_mean_size": 32.1}, "r²SCAN-D4 against ωB97M-V": {"on_each_member's_sign": {"agree": 2, "disagree": 0, "too_close_to_tell": 1}, "on_each_pair's_order": {"agree": 2, "disagree": 0, "too_close_to_tell": 1}, "mean_difference": -0.0733, "mean_absolute_difference_as_percent_of_the_mean_size": 35.5, "mean_absolute_difference_in_changes_between_members_as_percent_of_their_mean_size": 44.9}, "B2GP-PLYP-D3(BJ) against ωB97M-V": {"on_each_member's_sign": {"agree": 3, "disagree": 0}, "on_each_pair's_order": {"agree": 3, "disagree": 0}, "mean_difference": -0.00667, "mean_absolute_difference_as_percent_of_the_mean_size": 8.1, "mean_absolute_difference_in_changes_between_members_as_percent_of_their_mean_size": 12.8}, "CCSD(T) against ωB97M-V": {"on_each_member's_sign": {"agree": 3, "disagree": 0}, "on_each_pair's_order": {"agree": 3, "disagree": 0}, "mean_difference": 0.08, "mean_absolute_difference_as_percent_of_the_mean_size": 19.4, "mean_absolute_difference_in_changes_between_members_as_percent_of_their_mean_size": 15.4}}}, {"quantity": "the peak of the total cross section for ionisation by electrons, in Å²", "methods_and_checks": ["The binary-encounter-Bethe (BEB) model, on PySCF's Hartree–Fock orbitals with its threshold moved to DFT's ionisation energy, or on G₀W₀'s levels from ωB97X-D3(BJ). Both have core potentials beyond Ne. On 1 measured peak cross section of a transition metal's compound, BEB on Hartree–Fock's levels is off by 0.30 Å² (2.0%), but that is too few to judge."], "members": [{"member": "Zr(OH)2", "note": "The methods disagree on the spin of Zr(OH)2: the singlet is lower in ωB97M-V, by up to 0.05 eV. The relaxed Zr(OH)2 is taken as the triplet in every method.", "BEB on Hartree–Fock's levels": 8.77, "BEB on G₀W₀'s levels": 10.3}, {"member": "ZrF(OH)2", "BEB on Hartree–Fock's levels": 8.64, "BEB on G₀W₀'s levels": 10.2}, {"member": "ZrF2(OH)2", "BEB on Hartree–Fock's levels": 8.72, "BEB on G₀W₀'s levels": 10.4}], "agreement": {"BEB on G₀W₀'s levels against BEB on Hartree–Fock's levels": {"on_each_member's_sign": {"agree": 3, "disagree": 0}, "on_each_pair's_order": {"agree": 2, "disagree": 1}, "mean_difference": 1.59, "mean_absolute_difference_as_percent_of_the_mean_size": 18.3, "mean_absolute_difference_in_changes_between_members_as_percent_of_their_mean_size": 115.4}}}, {"quantity": "the mean static electronic polarisability, in Å³", "methods_and_checks": ["ωB97M-V without its VV10 term, in PySCF, with all electrons in x2c-TZVPPall and diffuse functions. The polarisability is the electronic part alone, from the dipole in small static fields. The check that follows covers only the members that are marked as within it. On 16 measured polarisabilities (of hydrides, halides, three metallocenes and OsO4), ωB97M-V is off by a mean of 0.31 Å³ (3.6%), which passes the limit of 6% that was set beforehand, as do its trends."], "members": [{"member": "Zr(OH)2", "note": "The methods disagree on the spin of Zr(OH)2: the singlet is lower in ωB97M-V, by up to 0.05 eV. The relaxed Zr(OH)2 is taken as the triplet in every method.", "ωB97M-V": 13.6}, {"member": "ZrF(OH)2", "ωB97M-V": 8.53}, {"member": "ZrF2(OH)2", "ωB97M-V": 6.75}]}]}